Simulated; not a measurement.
{"formula": "HfPdAl2", "space_group": "P4/mmm", "property": "relaxed structure and formation energy", "method": {"name": "r²SCAN", "program": "dft", "known_error": "On alloys and other crystals with few anions or none in our tests, it missed measured formation enthalpies by 0.05 eV per atom and volumes by 1.5% on average. Its competing phases and elements may have used any of our builds. Put on one zero, their energies agreed within 0.13 meV per atom in nine of ten, but about one magnetic run in fifty ended in another state."}, "notes": ["A learned potential took the relaxation's first steps, and DFT finished it. No distortion of lower symmetry was looked for, except any that an order of spins or orbitals brings, so the crystal may be unstable against one.", "The values with spin–orbit coupling rest on a further run, with no atom moved. All the others leave it out.", "The hull is built from a list of measured and predicted phases of these elements, in the same method. Most of those were relaxed by a learned potential and then loosely by DFT, which in a few left the potential's cell as it was.", "In our tests the cohesive energies of 22 transition metals missed by 0.4 eV per atom on average, and a compound carries its elements' errors in proportion.", "The states at the Fermi level are averaged over about 0.1 eV.", "The formation energy is relative to hcp Hf, fcc Pd (ferromagnetic in r²SCAN, unlike the real metal; the moments lower that metal by about 10 meV per Pd atom) and fcc Al.", "Our list of phases has no other structure of this formula, so none was compared."], "values": {"formation_energy_eV_per_atom": -0.692, "energy_above_hull_meV_per_atom": 53, "cohesive_energy_eV_per_atom": 5.1, "band_gap_eV": 0.0, "states_at_fermi_level_per_eV_per_atom": 0.27, "unenhanced_sommerfeld_coefficient_mJ_per_K2_per_mol_of_atoms": 0.65, "density_g_per_cm3": 8.63, "volume_Å3_per_atom": 16.29, "magnetic_order": "none", "formation_energy_with_spin_orbit_eV_per_atom": -0.689, "band_gap_with_spin_orbit_eV": 0.0, "states_at_fermi_level_with_spin_orbit_per_eV_per_atom": 0.27, "dimensions_of_bonding": 3, "is_polar": false, "nearest_neighbours_Å": {"Pd–Al": 2.63, "Hf–Al": 2.95}, "neighbours": {"Hf": "8 Al at 2.95 Å and 4 Hf at 3.03 Å [cuboctahedron]", "Pd": "8 Al at 2.63 Å and 4 Pd at 3.03 Å [distorted cuboctahedron]", "Al": "4 Pd at 2.63 Å, 4 Hf at 2.95 Å and 5 Al (4 at 3.03 and 1 at 3.06 Å)"}, "shortest_distances_of_other_pairs_Å": {"Hf–Pd": 3.56}, "lowest_mixture_of_other_formulas": [{"formula": "Hf6Pd7Al16", "space_group": "Fm-3m", "share_of_atoms": 0.659, "formation_energy_eV_per_atom": -0.75, "structure_is_from": "the Materials Project"}, {"formula": "HfPdAl", "space_group": "P-62c", "share_of_atoms": 0.204, "formation_energy_eV_per_atom": -0.77, "structure_is_by_analogy": true}, {"formula": "Hf2PdAl3", "space_group": "P6_3/mmc", "share_of_atoms": 0.136, "formation_energy_eV_per_atom": -0.683, "structure_is_from": "the Materials Project"}], "energy_above_that_mixture_meV_per_atom": 53}, "structure": {"cell": {"a": 3.027, "c": 7.112}, "sites": [["Hf", "1a", 0, 0, 0], ["Pd", "1b", 0, 0, 0.5], ["Al", "2h", 0.5, 0.5, 0.2845]], "relaxed_in": "r²SCAN", "before_relaxation": {"source": "a calculated one from the Alexandria database", "space_group": "P4/mmm", "cell": {"a": 3.028, "c": 7.241}, "sites": [["Hf", "1a", 0, 0, 0], ["Pd", "1b", 0, 0, 0.5], ["Al", "2h", 0.5, 0.5, 0.2826]]}}, "notes_on_the_results": {"notes": ["No lower state came from starting with parallel or opposed spins.", "Its electrons could fill whole bands, but these overlap the next by at least 1.86 eV."]}, "run_times": {"relaxation_and_ground_state": ["The learned potential PET-MAD, first guess at the structure, which DFT may not use (4 atoms): 12 s on 4 vCPUs (AMD EPYC).", "r²SCAN single point, 10 runs: from 5 s (4 atoms, 486 k-points, light settings) to 15 s (8 atoms, 256 k-points, spin-polarised, light settings) on 4 vCPUs (AMD EPYC), summing to 91 s.", "r²SCAN relaxation (4 atoms, 576 k-points, 6 steps): 15 s on 4 vCPUs (AMD EPYC).", "r²SCAN relaxation (4 atoms, 3,240 k-points, 6 steps): 11 s on 16 vCPUs (AMD EPYC).", "r²SCAN single point with band energies (4 atoms, 648 k-points, bands at 288 k-points): 11 s on 4 vCPUs (AMD EPYC).", "r²SCAN single point with density of states (4 atoms, 2,250 k-points): 13 s on 4 vCPUs (AMD EPYC).", "r²SCAN+SOC single point with density of states (4 atoms, 2,250 k-points): 14 s on 16 vCPUs (AMD EPYC).", "Together these used 16 vCPU-minutes."]}}